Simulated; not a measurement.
{"formula": "KNa5H6", "space_group": "C2/m", "property": "band gap", "method": {"name": "HSE06, without phonons or spin–orbit coupling, but for the values that name the coupling", "program": "dft", "known_error": "In our tests on crystals other than halides to which it gave 4 to 6 eV, HSE06 missed 14 measured band gaps by 0.4 eV on average, nearly always too narrow, and 28 edges of absorption by as much, either way."}, "notes": ["HSE06's band edges were sought on its k-mesh, at points where the ground state's bands lie at or near their edges, and where its own levels pointed to a narrower gap. So a place that symmetry doesn't fix is usually taken from those bands, and is only rough.", "Coordinates of k are in the reciprocal axes of the conventional cell."], "values": {"band_gap_eV": 4.47, "gap_type": "indirect", "valence_top_at": "near k = (0.16, 0, 0.22)", "conduction_bottom_at": "Γ", "least_direct_gap_eV": 4.56, "least_direct_gap_at": "Γ", "band_gap_with_spin_orbit_eV": 4.47}, "structure": {"cell": {"a": 6.078, "b": 10.552, "c": 6.053, "beta": 109.4}, "sites": [["K", "2a", 0, 0, 0], ["Na", "2d", 0, 0.5, 0.5], ["Na", "4g", 0, 0.3324, 0], ["Na", "4h", 0, 0.1719, 0.5], ["H", "4i", 0.2659, 0, 0.7317], ["H", "8j", 0.2353, 0.3216, 0.7449]], "relaxed_in": "r²SCAN", "starting_structure": "a calculated one from the Alexandria database"}, "ground_state": {"method": "r²SCAN", "program": "dft", "energy_above_hull_meV_per_atom": 24, "band_gap_eV": 3.97, "magnetic_order": "none"}, "notes_on_the_results": {"notes": ["Spin–orbit coupling doesn't change the gap in r²SCAN on this structure, and so is taken not to change HSE06's."]}, "run_times": {"this_property": ["HSE06 single point with band energies (12 atoms, 3×3×3 k-mesh, bands at 7 k-points): 9 s on 16 vCPUs (Intel Xeon).", "r²SCAN+SOC single point with band energies (12 atoms, 60 k-points, with a search for the band edges over many further k-points): 17 s on 16 vCPUs (Intel Xeon).", "Together these used 6.9 vCPU-minutes.", "Of these, the runs added for a study of the band edges with spin–orbit coupling (methods run: r²SCAN+SOC) used 4.5 vCPU-minutes.", "A calculation may also rest on runs that weren't added for it."]}}